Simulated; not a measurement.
{"formula": "Ca2Ru7O18", "space_group": "P-1", "property": "electronic permittivity and Born charges", "method": {"name": "HSE06 perturbation theory, with the ions held, on the structure from r²SCAN, in its magnetic order", "program": "dft", "known_error": "In our tests of HSE06 on 15 magnetic insulators, beside four in which it gave no value or didn't finish, the electronic permittivity was typically 6% from the measured one, and no crystal's mean error was much over 10%, except in two compounds of Eu, whose values were 20 and 51% too high, but no tested crystal had a moment on a 4d or 5d metal."}, "notes": ["The indices and the reflectance, at normal incidence, hold well below the gap and above the vibrations, and the polarisability is by Clausius and Mossotti's relation. A single permittivity is a mean over directions, and the single index and the reflectance follow from the mean electronic permittivity. The principal indices are listed lowest first, and the birefringence is their spread.", "Tensors have x along a and y in the plane of a and b, and a Born tensor is that of the atom at its site's listed position, with a row for each direction of the field. An element's sites are numbered in the structure's order.", "The structure's stability wasn't tested in HSE06.", "The remaining notes are on the crystal's structure and ground state.", "r²SCAN can choose the wrong magnetic order, or give one to a crystal that really has none."], "caution": "Some of these results are doubtful; see the notes after them.", "structure": {"cell": {"a": 6.553, "b": 6.988, "c": 7.615, "alpha": 92.17, "beta": 95.2, "gamma": 116.11}, "sites": [["Ca", "2i", 0.3226, 0.6753, 0.0679], ["Ru", "1a", 0, 0, 0], ["Ru", "2i", 0.1629, 0.3786, 0.6946], ["Ru", "2i", 0.2111, 0.8834, 0.689], ["Ru", "2i", 0.3837, 0.2826, 0.381], ["O", "2i", 0.0472, 0.2706, 0.9132], ["O", "2i", 0.0884, 0.1298, 0.2467], ["O", "2i", 0.0963, 0.7589, 0.4584], ["O", "2i", 0.1087, 0.6101, 0.7875], ["O", "2i", 0.2742, 0.1658, 0.6024], ["O", "2i", 0.2982, 0.0256, 0.9271], ["O", "2i", 0.319, 0.5164, 0.4814], ["O", "2i", 0.4841, 0.5402, 0.8131], ["O", "2i", 0.4889, 0.0822, 0.3194]], "relaxed_in": "r²SCAN", "starting_structure": "a guess, made by putting other elements into another crystal's structure, and relaxing or resizing it with learned potentials"}, "values": {"electronic_permittivity": 9.74, "refractive_index": 3.12, "principal_refractive_indices": [3.01, 3.143, 3.206], "birefringence": 0.195, "reflectance_below_the_gap": 0.265, "electronic_polarisability_Å3_per_formula_unit": 55.2, "electronic_permittivity_tensor": [[9.79, -0.19, 0.42], [-0.19, 9.6, 0.4], [0.42, 0.4, 9.82]], "born_charges_e": [{"site": "Ca", "mean": 3.07, "tensor": [[2.74, -0.16, 0.48], [0.14, 2.69, 0.1], [0.59, 0.05, 3.8]]}, {"site": "Ru1", "mean": 5.7, "tensor": [[3.25, -0.8, -0.64], [-2.86, 5.77, 0.61], [-2.4, -3.99, 8.09]]}, {"site": "Ru2", "mean": 3.9, "tensor": [[3.6, -0.02, 0.01], [0.99, 3.77, 1.0], [-0.8, 0.22, 4.33]]}, {"site": "Ru3", "mean": 6.69, "tensor": [[6.75, -0.41, 0.06], [-0.33, 7.04, -0.01], [1.01, 0.73, 6.27]]}, {"site": "Ru4", "mean": 5.66, "tensor": [[6.59, -0.27, -1.56], [1.56, 6.45, -1.04], [0.15, 0.81, 3.95]]}, {"site": "O1", "mean": -2.73, "tensor": [[-1.09, 0.2, 0.21], [0.39, -3.33, 1.31], [0.34, 3.06, -3.75]]}, {"site": "O2", "mean": -2.9, "tensor": [[-4.04, -1.05, -0.52], [-0.39, -1.49, -1.17], [-0.56, -1.01, -3.18]]}, {"site": "O3", "mean": -1.51, "tensor": [[-0.7, -0.39, -1.2], [-0.5, -1.15, -1.23], [-0.58, -0.94, -2.67]]}, {"site": "O4", "mean": -2.23, "tensor": [[-1.39, 0.96, -0.21], [0.44, -3.44, 0.44], [0.4, -0.21, -1.87]]}, {"site": "O5", "mean": -2.68, "tensor": [[-1.89, 0.53, 1.34], [0.69, -4.48, 2.0], [0.14, 0.77, -1.69]]}, {"site": "O6", "mean": -2.76, "tensor": [[-2.15, -0.07, 0.6], [0, -1.71, -1.52], [0.84, -0.77, -4.41]]}, {"site": "O7", "mean": -2.02, "tensor": [[-2.03, 0.06, 0.68], [-0.92, -2.47, -0.42], [0.54, -0.57, -1.57]]}, {"site": "O8", "mean": -2.51, "tensor": [[-2.33, -0.85, -0.51], [-1.37, -2.73, 0.68], [-0.56, 0.07, -2.47]]}, {"site": "O9", "mean": -2.83, "tensor": [[-5.68, 1.88, 0.93], [0.7, -2.02, -0.44], [-0.29, -0.2, -0.78]]}]}, "ground_state": {"method": "r²SCAN", "program": "dft", "energy_above_hull_meV_per_atom": 48, "magnetic_order": "antiferromagnetic"}, "notes_on_the_results": {"notes": ["Where the gap without exact exchange is narrow or closed, as it is here, HSE06's electronic permittivity can be far off.", "The remaining notes are on the crystal's structure and ground state.", "Against the structure on which the magnetic orders were first compared, the lowest one's relaxation strains the crystal by up to 1.5% and shifts atoms by up to 0.12 Å.", "Without a U, the gap in r²SCAN of a compound with moments on an open d shell can be several times too narrow.", "The ground state leaves out spin–orbit coupling, which is strong on Ru, and can change or remove the moments, and with them the order and any gap."]}, "run_times": {"this_property": ["HSE06 single point (54 atoms, 12 k-points, spin-polarised): 3.6 min on 16 vCPUs (Intel Xeon).", "HSE06 DFPT permittivity and Born charges with their ground state (54 atoms, 12 k-points, further k-points of its own for the field's response, spin-polarised): 61 min on 32 vCPUs (Intel Xeon).", "Together these used 33 vCPU-hours."]}}